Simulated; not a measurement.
{"formula": "Cs3Pm3PaS8", "space_group": "R-3m", "property": "band gap", "method": {"name": "HSE06, without phonons or spin–orbit coupling", "program": "our DFT code", "known_error": "We have no test on such magnets, and in our tests on four magnetic dioxides of actinides HSE06 missed the measured gap by 0.3 eV on average."}, "notes": ["Real 4f levels can lie within the gap, and absorb light below it.", "Spin–orbit coupling, which is left out, splits a partly filled f shell, and may change this gap markedly.", "The remaining notes are on the crystal's structure and ground state.", "Few compounds of Pa have been made, so a missing competing phase is likelier than usual.", "Pm is calculated as trivalent, with its 4f electrons held in the core, so their moment and levels are left out. Its PAW file is pslibrary's, regenerated with an added f projector that was set by agreement with VASP.", "A partly filled 5f shell has several states in r²SCAN, and a calculation can end in one that is up to 0.1 eV per atom above the lowest, with another gap and another ranking of the magnetic orders.", "r²SCAN puts the filled 5f levels of protactinium too high and the empty ones too low, so the real gap may be much wider than r²SCAN's.", "The ground state's values with spin–orbit coupling are our DFT code's without it, plus the changes that VASP finds in r²SCAN, since our DFT code can't add it with our PAW files that hold 4f electrons in the core.", "r²SCAN+rVV10 can choose the wrong magnetic order, or give one to a crystal that really has none."], "caution": "The crystal's structure or ground state is in some doubt; see the notes after the results.", "values": {"band_gap_eV": 1.64, "gap_type": "direct", "valence_top_at": "Γ", "conduction_bottom_at": "Γ", "least_direct_gap_eV": 1.64, "band_gap_with_spin_orbit_eV": null}, "structure": {"cell": {"a": 8.27, "c": 24.435}, "sites": [["Cs", "9d", 0.5, 0, 0.5], ["Pm", "9e", 0.5, 0, 0], ["Pa", "3a", 0, 0, 0], ["S", "6c", 0, 0, 0.2716], ["S", "18h", 0.162, 0.838, 0.0605]], "relaxed_in": "r²SCAN+rVV10", "starting_structure": "a calculated one from the Alexandria database"}, "ground_state": {"method": "r²SCAN+rVV10", "program": "our DFT code", "energy_above_hull_meV_per_atom": 8, "band_gap_eV": 0.33, "band_gap_with_spin_orbit_eV": 0.25, "magnetic_order_without_4f_moments": "ferromagnetic", "kind_of_order_is_decided_in_this_method": false}, "notes_on_the_results": {"notes": ["Both edges belong to the majority spin.", "HSE06 with spin–orbit coupling isn't set up here for magnets. The change that the coupling makes in VASP's r²SCAN would leave a gap of 1.56 eV, but what it does to this partly filled shell there needn't hold in HSE06.", "The remaining notes are on the crystal's structure and ground state.", "The ground state's moments on protactinium are the spins alone, without the orbital moments that spin–orbit coupling brings. The real moments on protactinium, and their order, may be quite different, or they may vanish.", "The magnetic order is undecided, since the lowest states are too close to rank with confidence. The spins lie 8.3 Å or more apart and hardly couple, so they would be paramagnetic at all but the lowest temperatures.", "The gap depends on the order: in r²SCAN+rVV10 and on the same k-points, another state, with opposed spins and no net moment, has a gap that is 0.06 eV wider.", "The ground state's band edges weren't searched for again with spin–orbit coupling, so its gap with that may be too wide."]}, "run_times": {"this_property": ["Our DFT code, HSE06 single point with band energies, 2 runs (15 atoms, 16 k-points, bands at 4 k-points, spin-polarised): 4.7 to 5.7 min each on 16 vCPUs (Intel Xeon).", "Our DFT code, PBEsol+U single point, 6 runs (15 atoms, 9 k-points, spin-polarised): 34 s to 4.2 min each on 4 vCPUs (Intel Xeon), summing to 14 min.", "Our DFT code, PBEsol+U search for the lowest filling of the orbitals (15 atoms, 9 k-points, spin-polarised, light settings): 27 s on 4 vCPUs (Intel Xeon).", "Together these used 3.8 vCPU-hours."]}}